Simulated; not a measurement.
{"formula": "Mg3Co7B2", "space_group": "R-3m", "property": "plasma frequency and Fermi velocity", "method": {"name": "r²SCAN", "program": "The DFT code and BoltzTraP2 26.3.1", "known_error": "In our tests on 28 metals, its plasma frequencies missed the measured ones by 13% in the median and were mostly too high, most of all in the magnets Fe and FeSn, at 1.7 and 2.6 times the measured."}, "notes": ["BoltzTraP2 interpolated the bands from 88 irreducible k-points. The sums over the Fermi surface are at 300 K, without spin–orbit coupling. The plasma frequency is Drude's, unscreened. All electrons are taken to have one mean free path λ, which isn't calculated. Correlations that make electrons heavier are left out.", "These are the figures of the magnetic order that is given, and can change much with that order.", "The remaining notes are on the crystal's structure and ground state.", "r²SCAN puts the magnetic metals Cr, Fe and Co too low in energy beside many of their compounds, so one that has been made can seem unstable, most of all where that element is among its competing phases.", "r²SCAN can give a metal moments that are too large, or that the real one lacks, and can choose the wrong order."], "values": {"plasma_frequency_eV": 2.5, "rms_fermi_velocity_1e5_m_per_s": 2.97, "resistivity_times_mean_free_path_1e-16_ohm_m2": 24.0, "lowest_plasma_frequency_eV": 1.14, "highest_plasma_frequency_eV": 2.96, "resistivity_times_mean_free_path_along_best_axis_1e-16_ohm_m2": 17.2, "resistivity_times_mean_free_path_along_worst_axis_1e-16_ohm_m2": 114}, "structure": {"cell": {"a": 4.936, "c": 20.327}, "sites": [["Mg", "3a", 0, 0, 0], ["Mg", "6c", 0, 0, 0.1448], ["Co", "3b", 0, 0, 0.5], ["Co", "18h", 0.167, 0.833, 0.263], ["B", "6c", 0, 0, 0.333]], "relaxed_in": "r²SCAN", "starting_structure": "a calculated one from the Alexandria database"}, "ground_state": {"method": "r²SCAN", "program": "dft", "energy_above_hull_meV_per_atom": 37, "magnetic_order": "antiferromagnetic"}, "notes_on_the_results": {"notes": ["The plasma frequency is 2.96 eV in the ab plane and 1.14 along c, with a root mean square of 2.50. On their own k-mesh, these sums have 0.32 states per eV and atom at the Fermi level.", "The resistivity times λ is 17.2 × 10⁻¹⁶ Ω m² in the ab plane and 114 along c, with a harmonic mean of 24.0."]}, "run_times": {"this_property": ["r²SCAN single point with band energies, 4 runs (24 atoms, 392 k-points, spin-polarised): from 30 s (bands at 42 k-points) to 73 s (bands at 160 k-points) on 16 vCPUs (AMD EPYC), summing to 3.7 min.", "BoltzTraP2, band interpolation and Boltzmann transport, 2 runs (24 atoms, 28 bands): 6 s (42 irreducible k-points) and 6 s (88 irreducible k-points) on 4 vCPUs (AMD EPYC).", "Together these used 60 vCPU-minutes."]}}